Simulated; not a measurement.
{"formula": "InNbO4", "space_group": "C2/m", "property": "point defect", "of": {"defect": "interstitial In"}, "method": {"name": "r²SCAN supercell at one k-point, searched from several starting structures in PBEsol, corrected for its size, and set against HSE06's band edges", "program": "VASP 6.6.1, with our DFT code for the band edges and the permittivity, and pydefect 0.10.1 for the correction"}, "notes": ["Charges from +3 to +1 were calculated, in a supercell of 72 atoms whose images lie 9.9 Å apart. There, at one mean-value k-point, away from Γ, VASP relaxed eight defect structures with PBEsol, and then, with r²SCAN, the best at each charge that the defect held. A relaxation stops, often at its first step in the second functional, once it is predicted to gain under 4 meV more in the first or 8 meV in the second, and that gain is counted. One that runs out of steps may have up to 50 meV left. The size correction (after Kumagai and Oba) uses a static permittivity of 11 to 32 by axis.", "The remaining notes are on the crystal's structure and ground state.", "In a wide-gap oxide of Ti, V, Nb, Ta, Mo or W, the gap in r²SCAN is typically 0 to 15% below the measured edge of absorption, by our tests."], "caution": "Some of these results are doubtful; see the notes after them.", "values": {"host_band_gap_eV": 5.05, "stable_charges": [3, 1], "further_charges_may_be_stable": true, "transition_levels": [{"charges": "+3/+1", "above_valence_band_eV": 2.75, "below_conduction_band_eV": 2.3}], "formation_energy_with_fermi_level_at_valence_band_top_eV": {"+3": -7.84, "+2": -4.71, "+1": -2.34}, "formation_energy_with_fermi_level_in_mid_gap_eV": -0.26, "growth_for_these_energies": {"favours_the_defect": "most", "chemical_potentials_from_elements_at_0_K_eV": {"In": 0.0}, "in_equilibrium_with": ["elemental In"]}, "opposite_growth": {"chemical_potentials_from_elements_at_0_K_eV": {"In": -3.03}, "in_equilibrium_with": ["O₂ gas at 1000 K and 1 bar", "solid Nb₂O₅ from the Materials Project"], "adds_to_formation_energy_eV": 3.03}, "capture_of_a_carrier": {"charge_before": 2, "captures": "electron", "zero_phonon_line_eV": 2.68, "relaxation_energy_eV": 1.27, "mean_phonon_energy_meV": 43, "huang_rhys_factor": 29.6, "classical_barrier_to_nonradiative_capture_eV": 0.39, "emission_peak_if_radiative_eV": 1.41, "emission_width_at_300_K_eV": 0.67}}, "structure": {"cell": {"a": 13.252, "b": 3.89, "c": 6.967, "beta": 107.35}, "sites": [["In", "4i", 0.1942, 0, 0.2986], ["Nb", "4i", 0.0985, 0, 0.7177], ["O", "4i", 0.0502, 0, 0.3695], ["O", "4i", 0.1312, 0, 0.9877], ["O", "4i", 0.2468, 0, 0.6472], ["O", "4i", 0.3731, 0, 0.3051]], "relaxed_in": "r²SCAN", "starting_structure": "a calculated one from the Open Quantum Materials Database"}, "ground_state": {"method": "r²SCAN", "program": "our DFT code", "energy_above_hull_meV_per_atom": 45, "magnetic_order": "none"}, "notes_on_the_results": {"notes": ["Aligned by the mean electrostatic potential, HSE06's valence-band top lies 0.71 eV below r²SCAN's, and its conduction-band bottom 0.40 eV above r²SCAN's, whose gap is 3.94 eV with the supercell's settings. Unless it is said below, a deep level stays put while those edges move, so its depth changes by that edge's shift.", "The level (+3/+1) takes more than one electron at once (negative U), and there the charge +2 lies 0.38 eV higher. It isn't known whether the defect can turn negative.", "At a charge of +3, it has 6 O at 2.18 to 2.45 Å. At a charge of +1, it has 10 O at 2.64 to 3.11 Å.", "At a charge of +2 the defect can capture an electron from the conduction-band bottom, which frees 2.68 eV. The atoms then move, by 3.0 amu^½ Å in mass-weighted distance, and give 1.27 eV to phonons, so the emission peaks at 1.41 eV. Of that relaxation, 0.33 eV is the correction for the cell's size, mostly for the ions' polarisation beyond it. The motion and its forces are only those within the cell. By the forces that set off that motion, the phonons' mean energy is 43 meV, and so the Huang–Rhys factor is 30. That makes the band 0.55 eV wide at half its height in the cold, and 0.67 eV at 300 K. The two states' parabolas cross 0.39 eV up, which is the classical barrier to capture without light. Any error in HSE06's gap passes into these energies. This capture is at the level (+2/+1), 2.37 eV above the valence-band top and 2.68 eV below the conduction-band bottom. That isn't among the levels above, since the state at a charge of +2 misses being stable by 0.38 eV where it comes nearest. In that state, with one unpaired electron and 47% of the atoms' spin on one In, it has 4 O at 2.35 Å. Stiff modes rule the phonons' mean energy, so the Huang–Rhys factor is a lower bound. The electron is taken from its band's edge, though by this method it first traps itself in this crystal, by 0.53 eV, which would lower the zero-phonon line by as much. In our tests in GaN, this method's emission peaks were 0.15 to 0.9 eV too low.", "These further numbers aren't settled. With a calculated band mass of 2.5 free-electron masses, a hydrogen-like model would bind the electron at a charge of 0 by roughly 0.12 eV.", "No charge more negative than +1 was calculated. The defect may rearrange again to take more carriers, so which of those are stable isn't known.", "These numbers aren't settled, and are only for information. With the Fermi level at the valence-band top, the formation energy came out at 2.59 eV or less at a charge of 0. A bound isn't a run's energy, but that of the next charge with a weakly bound carrier added.", "O₂ is taken as no richer than at 1000 K and 1 bar, and all else is at 0 K. With the Fermi level less than 2.61 eV above the valence-band top its energy is below zero, so it would form until it had pushed the Fermi level back.", "The size correction reaches 1.6 eV, so the energy at a charge of +3 is less sure. Each charge's spin was chosen at a k-point that splits degenerate levels, and in PBEsol unless another came close there, so a higher one may be the true one. Only its likeliest places were calculated, so a lower one may have been missed. Only the nearest neighbours are listed, so longer bonds may be left out. In such a compound of Nb, HSE06's gap may be too wide as well as too narrow, and the levels' depths err with it. The edges' error also passes into the formation energies of charged states, and of those with a shallow or localised carrier.", "The remaining notes are on the crystal's structure and ground state.", "The crystal lies 45 meV per atom above another structure of this formula, a measured one (COD 1524100) in space group P2/c."], "on_the_method": {"known_error": "This sort of defect wasn't checked systematically, but donors' levels deeper than 0.1 eV were 0.4 eV from measured ones on average, and anion vacancies' 0.6 eV; formation energies were 0.5 eV off for Schottky and Frenkel pairs, nearly all in halides, and a like calculation of neutral oxygen vacancies was 0.8 eV off."}}, "run_times": {"this_property": ["Our DFT code, r²SCAN single point (12 atoms, 72 k-points): 7 s on 4 vCPUs (Intel Xeon).", "Our DFT code, HSE06 single point with band energies (12 atoms, 36 k-points, bands at 5 k-points): 40 s on 16 vCPUs (Intel Xeon).", "Our DFT code, r²SCAN single point with band energies (12 atoms, 135 k-points, bands at 4 k-points): 13 s on 4 vCPUs (Intel Xeon).", "Our DFT code, r²SCAN DFPT Γ-point phonons, permittivity and Born charges with their ground state (12 atoms, 72 k-points, further k-points of its own for the field's response): 22 s on 16 vCPUs (AMD EPYC).", "pydefect, finite-size charge corrections, 13 runs: 2 to 3 s each on 4 vCPUs, summing to 29 s.", "Its runs, timed or not, include those on the perfect crystal, and any on an element, but not those behind its hull of competing phases."]}}